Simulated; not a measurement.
{"formula": "Sr2ZnSbO6", "space_group": "I4/m", "property": "relaxed structure and formation energy", "method": {"name": "r²SCAN", "program": "dft", "known_error": "On oxides and halides in our tests, it missed measured formation enthalpies by 0.07 eV per atom and volumes by 1% on average. Its competing phases and elements may have used any of our builds. Put on one zero, their energies agreed within 0.13 meV per atom in nine of ten, but about one magnetic run in fifty ended in another state."}, "notes": ["A learned potential took the relaxation's first steps, and DFT finished it. No distortion of lower symmetry was looked for, except any that an order of spins or orbitals brings, so the crystal may be unstable against one.", "The values with spin–orbit coupling rest on a further run, with no atom moved and the spins started along c. All the others leave it out.", "The hull is built from a list of measured and predicted phases of these elements, in the same method. Most of those were relaxed by a learned potential and then loosely by DFT, which in a few left the potential's cell as it was.", "The states at the Fermi level are averaged over about 0.1 eV.", "A label such as O1 counts that element's sites, in the structure's order.", "The formation energy is relative to fcc Sr (ferromagnetic in r²SCAN, unlike the real metal; the moments lower that metal by about 8 meV per Sr atom), hcp Zn, rhombohedral Sb and O₂ molecules.", "Our list of phases has no other structure of this formula, so none was compared.", "r²SCAN can give a metal moments that are too large, or that the real one lacks, and can choose the wrong order."], "caution": "Some of these results are doubtful; see the notes after them.", "structure": {"cell": {"a": 5.611, "c": 8.061}, "sites": [["Sr", "4d", 0, 0.5, 0.25], ["Zn", "2a", 0, 0, 0], ["Sb", "2b", 0, 0, 0.5], ["O", "4e", 0, 0, 0.2552], ["O", "8h", 0.2164, 0.2925, 0]], "relaxed_in": "r²SCAN", "before_relaxation": {"source": "a calculated one from the Open Quantum Materials Database", "space_group": "I4/m", "cell": {"a": 5.621, "c": 8.147}, "sites": [["Sr", "4d", 0, 0.5, 0.25], ["Zn", "2a", 0, 0, 0], ["Sb", "2b", 0, 0, 0.5], ["O", "4e", 0, 0, 0.2555], ["O", "8h", 0.2067, 0.3019, 0]]}}, "values": {"formation_energy_eV_per_atom": -2.168, "energy_above_hull_meV_per_atom": 67, "cohesive_energy_eV_per_atom": 4.63, "band_gap_eV": 0.0, "states_at_fermi_level_per_eV_per_atom": 0.54, "unenhanced_sommerfeld_coefficient_mJ_per_K2_per_mol_of_atoms": 1.28, "density_g_per_cm3": 6.0, "volume_Å3_per_atom": 12.69, "magnetic_order": "ferromagnetic", "kind_of_order_is_decided_in_this_method": true, "net_moment_μB_per_formula_unit": 1.0, "formation_energy_with_spin_orbit_eV_per_atom": -2.164, "band_gap_with_spin_orbit_eV": 0.0, "states_at_fermi_level_with_spin_orbit_per_eV_per_atom": 0.55, "dimensions_of_bonding": 3, "is_polar": false, "nearest_neighbours_Å": {"Sb–O": 1.97, "Zn–O": 2.04, "Sr–O": 2.63}, "neighbours": {"Sr": "12 O (4 at 2.63, 4 at 2.81 and 4 at 3.05 Å) [SrO₁₂ cuboctahedron]", "Zn": "6 O (4 at 2.04 and 2 at 2.06 Å) [ZnO₆ octahedron]", "Sb": "6 O at 1.97 Å [SbO₆ octahedron]", "O1": "1 Sb at 1.97 Å, 1 Zn at 2.06 Å (Sb–O–Zn 180°) and 4 Sr at 2.81 Å", "O2": "1 Sb at 1.97 Å, 1 Zn at 2.04 Å (Sb–O–Zn 163°) and 4 Sr (2 at 2.63 and 2 at 3.05 Å)"}, "shortest_distances_of_other_pairs_Å": {"Sr–Zn": 3.45, "Sr–Sb": 3.45, "Sr–Sr": 3.97, "Zn–Sb": 3.97}, "lowest_mixture_of_other_formulas": [{"formula": "Sr2Sb2O7", "space_group": "Imma", "share_of_atoms": 0.412, "formation_energy_eV_per_atom": -2.335, "structure_is_from": "the Materials Project"}, {"formula": "Sr6Sb2O11", "space_group": "P1", "share_of_atoms": 0.237, "formation_energy_eV_per_atom": -2.655, "structure_is_by_analogy": true}, {"formula": "ZnO", "space_group": "P6_3mc", "share_of_atoms": 0.2, "formation_energy_eV_per_atom": -1.636, "structure_is_from": "the Materials Project"}, {"formula": "SrO2", "space_group": "C2/c", "share_of_atoms": 0.15, "formation_energy_eV_per_atom": -2.097, "structure_is_from": "OQMD"}], "energy_above_that_mixture_meV_per_atom": 67}, "notes_on_the_results": {"notes": ["Through its 12 O, Sr shares faces with 6 Sr, 4 Zn and 4 Sb, and corners with 12 Sr. Through its 6 O, Zn shares faces with 8 Sr, and corners with 6 Sb. Through its 6 O, Sb shares faces with 8 Sr, and corners with 6 Zn.", "The SrO₂ in the mixture lies 9 meV per atom below a measured form, which is in space group I4/mmm (COD 1010114).", "The crystal's carriers and moments are those of holes in its anions' p bands. A functional without exact exchange spreads such holes too far, and so can a hybrid on the same symmetric structure. A real crystal would probably trap them, on single anions or in bonds between two, and not be a magnetic metal."]}, "run_times": {"relaxation_and_ground_state": ["The learned potential PET-MAD, first guess at the structure, which DFT may not use (10 atoms): 10 s on 4 vCPUs (AMD EPYC).", "r²SCAN single point, 7 runs (10 atoms): from 6 s (4×4×4 k-mesh, spin-polarised) to 39 s (6×6×6 k-mesh, spin-polarised, light settings) on 4 vCPUs, summing to 2.1 min.", "r²SCAN single point, 8 runs (spin-polarised): from 5 s (20 atoms, 100 k-points, light settings) to 12 s (20 atoms, 108 k-points, light settings) on 16 vCPUs (AMD EPYC), summing to 73 s.", "r²SCAN relaxation (10 atoms, 300 k-points, spin-polarised, 6 steps): 10 s on 16 vCPUs (AMD EPYC).", "r²SCAN single point with band energies, 2 runs (10 atoms, 9×9×9 k-mesh, spin-polarised): 10 s (bands at 16 k-points) and 18 s (bands at 242 k-points) on 16 vCPUs (AMD EPYC).", "r²SCAN single point with density of states (10 atoms, 5×5×5 k-mesh, 10×10×10 k-mesh for the density of states, spin-polarised): 15 s on 16 vCPUs (AMD EPYC).", "r²SCAN+SOC single point with density of states (10 atoms, 5×5×5 k-mesh, 10×10×10 k-mesh for the density of states): 25 s on 16 vCPUs (AMD EPYC).", "Together these used 49 vCPU-minutes."]}}